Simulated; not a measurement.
{"formula": "YCoGa6", "space_group": "P4/mmm", "property": "orbital make-up of the electronic states", "method": {"name": "r²SCAN, with Löwdin's projections of the states", "program": "our DFT code", "known_error": "In our tests on 61 crystals, our DFT code and VASP agreed within 0.05 eV on a centre and 1 point on a share nine times in ten, but another choice of orbitals often changes a share by 10 to 60% of itself, and typically moves a centre by 0.1 eV, or by 0.3 for an early metal's d and 0.7 for a metal's p."}, "notes": ["Our DFT code projects the states on free atoms' orbitals, made orthogonal by Löwdin's method, and our own script averages over energy, so counts and shares are approximate.", "A shell's centre is the mean energy of the middle 80% of its filled states, over all its element's atoms, and its marks are the means around their 10% and 90% points. Its count includes its share of the bonds, so a formally empty shell has one too.", "Energies are from the Fermi level, and states are counted down to −12 eV, or −17 for Y 4d, Ga 4s and Ga 4p. A shell may have gaps between its marks, so its centre is a mean and needn't be a level. Weight in a distant band can pull a mark far out, and the centre too.", "Densities of states are of both spins, and are converged to about 5%, except beside narrow peaks and in dips. Those at the Fermi level are averaged over about 0.1 eV, so beside a steep edge they take in its tail.", "The rest of the states lies in shells that aren't named, such as most elements' outer s, or in no orbital, as between the atoms. Most metals' empty p shells aren't projected on, so their neighbours' counts and shares take in part of that weight.", "The d shell of Y is wide enough to take in part of the neighbours' states, so its weight in the filled states and at the Fermi level can be too high.", "The remaining notes are on the crystal's structure and ground state.", "r²SCAN puts the magnetic metals Cr, Fe and Co too low in energy beside many of their compounds, so one that has been made can seem unstable, most of all where that element is among its competing phases."], "values": {"filled_shells": {"Y 4d": {"electrons_per_atom": 2.0, "centre_eV": -2.67, "lower_mark_eV": -7.6, "upper_mark_eV": -0.5}, "Co 3d": {"electrons_per_atom": 8.1, "centre_eV": -1.47, "lower_mark_eV": -3.2, "upper_mark_eV": -0.6}, "Ga 4s": {"electrons_per_atom": 1.0, "centre_eV": -6.96, "lower_mark_eV": -10.5, "upper_mark_eV": -2.5}, "Ga 4p": {"electrons_per_atom": 2.1, "centre_eV": -3.96, "lower_mark_eV": -8.9, "upper_mark_eV": -0.9}}, "states_at_the_fermi_level_per_eV_per_atom": 0.32, "mean_states_per_eV_per_atom_in_ranges_from_the_fermi_level": {"−1.5 to 0 eV": 0.7, "−0.3 to 0 eV": 0.36, "0 to 0.3 eV": 0.3, "0 to 1.5 eV": 0.31}, "shares_at_the_fermi_level_percent": {"Ga 4p": 51, "Co 3d": 24, "Y 4d": 15, "Ga 4s": 6, "the rest": 3}, "states_at_the_fermi_level_per_eV_per_atom_of_its_element": {"Y 4d": 0.4, "Co 3d": 0.62, "Ga 4s": 0.027, "Ga 4p": 0.22}}, "structure": {"cell": {"a": 4.098, "c": 8.171}, "sites": [["Y", "1a", 0, 0, 0], ["Co", "1b", 0, 0, 0.5], ["Ga", "2h", 0.5, 0.5, 0.1459], ["Ga", "4i", 0, 0.5, 0.3395]], "relaxed_in": "r²SCAN", "starting_structure": "a calculated one from the Alexandria database"}, "ground_state": {"method": "r²SCAN", "program": "our DFT code", "energy_above_hull_meV_per_atom": 38, "magnetic_order": "none"}, "notes_on_the_results": {"notes": ["Within 1.5 eV of the Fermi level the density of states, per eV and atom and averaged over about 0.1 eV, is highest (1.22) at −1.15 eV. It stays above half of that from −1.68 to −0.68 eV, which reaches beyond those 1.5 eV. Within 1.5 eV of the Fermi level it is lowest (0.18) at +0.75 eV."]}, "run_times": {"this_property": ["Our DFT code, r²SCAN single point with density of states (8 atoms, 405 k-points, 2,048-point k-mesh for the density of states): 11 s on 16 vCPUs (AMD EPYC)."]}}